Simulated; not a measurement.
{"material": "amorphous Fe₈₃P₁₀C₇", "nominal_atomic_percent": {"C": 7.0, "Fe": 83.0, "P": 10.0}, "how_its_cells_were_made": "The learned potential PET-OMat-S 1.0 cooled 4 melts of about 100 atoms (starting temperature 2400 to 2700 K) at 66 to 73 K/ps, with its pressure corrected to DFT's, to 45% of their starting temperature, and then to 300 K in a few ps. VASP, in r²SCAN at one k-point, with collinear spin from a ferromagnetic start, then relaxed each glass's atoms and volume at 0 K. So fast a quench leaves more disorder than a real glass has, and the composition may really crystallise or unmix.", "cell": "Number 1 of 4. One cell's values scatter about the glass's.", "atoms_in_the_cell": {"C": 7, "Fe": 83, "P": 10}, "structure": {"method": "A learned potential's quench, relaxed in r²SCAN by VASP.", "cubic_cell_side_angstrom": 10.475, "positions_angstrom": {"C": [[2.0, 7.83, 5.55], [6.5, 6.13, 4.12], [0.13, 3.95, 7.4], [10.46, 8.68, 10.46], [5.34, 5.86, 6.74], [7.77, 9.9, 9.16], [4.47, 2.26, 5.93]], "Fe": [[7.55, 0.37, 5.64], [5.99, 4.22, 0.76], [10.37, 0.08, 9.77], [0.16, 9.53, 1.73], [3.89, 0.98, 2.64], [8.53, 6.37, 9.02], [6.51, 8.13, 3.98], [4.24, 8.31, 9.18], [8.91, 8.58, 4.89], [1.9, 8.74, 10.43], [0.99, 8.88, 4.01], [6.25, 9.3, 10.27], [9.98, 3.93, 1.19], [9.26, 2.43, 9.89], [2.16, 4.86, 4.05], [4.3, 4.1, 6.61], [9.73, 2.1, 6.19], [3.04, 2.46, 4.57], [5.92, 2.1, 7.3], [6.27, 9.9, 7.8], [8.37, 6.16, 4.15], [0.41, 6.7, 4.89], [2.76, 9.31, 2.37], [2.72, 6.01, 6.19], [6.16, 6.77, 10.35], [8.67, 8.98, 7.7], [5.33, 9.07, 2.01], [8.65, 4.04, 7.78], [4.44, 3.39, 9.0], [4.05, 5.32, 10.42], [2.83, 9.6, 5.48], [3.97, 4.68, 2.43], [1.56, 0.73, 3.37], [10.38, 6.75, 0.58], [9.82, 0.26, 4.2], [3.14, 1.85, 7.18], [6.72, 2.55, 9.57], [9.44, 7.75, 2.73], [8.25, 1.13, 8.05], [4.77, 5.67, 4.72], [8.23, 5.82, 1.4], [10.07, 1.49, 1.8], [6.48, 7.28, 7.96], [5.65, 6.4, 2.28], [1.95, 2.96, 2.33], [0.08, 5.42, 2.92], [0.38, 8.71, 6.38], [4.8, 7.86, 6.23], [5.02, 0.39, 5.64], [1.56, 3.55, 6.13], [4.84, 0.8, 9.03], [8.27, 2.05, 3.97], [4.13, 6.11, 8.19], [3.9, 10.17, 0.38], [3.82, 2.64, 0.77], [2.27, 4.28, 8.42], [5.82, 2.72, 4.75], [1.59, 7.09, 2.29], [6.87, 4.95, 5.93], [8.81, 6.74, 6.63], [3.26, 7.36, 4.03], [5.9, 1.03, 0.96], [8.58, 8.48, 10.3], [2.06, 6.52, 9.5], [1.84, 5.03, 0.99], [10.46, 4.8, 9.43], [2.41, 8.05, 7.55], [0.58, 2.22, 8.21], [0.48, 5.89, 7.34], [0.32, 2.79, 4.05], [9.73, 4.57, 5.47], [0.11, 7.91, 8.67], [6.33, 4.86, 8.42], [1.84, 0.72, 0.94], [8.12, 10.05, 2.54], [6.19, 0.6, 3.44], [1.26, 0.89, 5.77], [3.73, 7.42, 1.03], [2.04, 10.29, 8.45], [8.17, 0.52, 0.21], [6.69, 4.41, 3.28], [1.17, 2.83, 0.01], [7.76, 2.6, 1.57]], "P": [[7.06, 8.53, 6.14], [8.87, 4.07, 3.19], [10.25, 0.15, 7.37], [7.31, 7.97, 1.65], [7.66, 2.78, 6.09], [8.05, 4.37, 10.11], [2.76, 1.78, 9.4], [4.0, 9.82, 7.39], [4.5, 9.43, 3.99], [5.47, 2.7, 2.49]]}}, "density": {"method": "The volume that VASP's r²SCAN gave after the learned potential's quench.", "known_error": "Against 31 measured amorphous metals it was 3% high on average, and its root-mean-square error in a change was 9%.", "g_per_cm3": 7.26}}